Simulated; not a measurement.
{"formula": "AuPb3", "space_group": "I-42m", "property": "plasma frequency and Fermi velocity", "method": {"name": "r²SCAN", "program": "The DFT code and BoltzTraP2 26.3.1", "known_error": "In our tests on 28 metals, its plasma frequencies missed the measured ones by 13% in the median and were mostly too high, most of all in the magnets Fe and FeSn, at 1.7 and 2.6 times the measured."}, "notes": ["BoltzTraP2 interpolated the bands from 828 irreducible k-points. The sums over the Fermi surface are at 300 K, without spin–orbit coupling. The plasma frequency is Drude's, unscreened. All electrons are taken to have one mean free path λ, which isn't calculated. Correlations that make electrons heavier are left out."], "values": {"plasma_frequency_eV": 3.88, "rms_fermi_velocity_1e5_m_per_s": 5.93, "resistivity_times_mean_free_path_1e-16_ohm_m2": 20.9, "lowest_plasma_frequency_eV": 3.38, "highest_plasma_frequency_eV": 4.71, "resistivity_times_mean_free_path_along_best_axis_1e-16_ohm_m2": 15.2, "resistivity_times_mean_free_path_along_worst_axis_1e-16_ohm_m2": 25.7}, "structure": {"cell": {"a": 12.13, "c": 5.98}, "sites": [["Au", "8f", 0.2949, 0, 0], ["Pb", "8g", 0.3601, 0, 0.5], ["Pb", "8i", 0.0961, 0.0961, 0.255], ["Pb", "8i", 0.2006, 0.2006, 0.7724]], "relaxed_in": "r²SCAN", "starting_structure": "a measured one from the Crystallography Open Database"}, "ground_state": {"method": "r²SCAN", "program": "dft", "energy_above_hull_meV_per_atom": 1, "magnetic_order": "none"}, "notes_on_the_results": {"notes": ["The plasma frequency is 3.38 eV in the ab plane and 4.71 along c, with a root mean square of 3.88. On their own k-mesh, these sums have 0.45 states per eV and atom at the Fermi level.", "The resistivity times λ is 25.7 × 10⁻¹⁶ Ω m² in the ab plane and 15.2 along c, with a harmonic mean of 20.9."]}, "run_times": {"this_property": ["r²SCAN single point with band energies (16 atoms, 160 k-points, bands at 26 k-points): 53 s on 4 vCPUs (AMD EPYC 9R45).", "r²SCAN single point with band energies, 3 runs (16 atoms, 160 k-points): from 4 s (bands at 78 k-points) to 6 s (bands at 320 k-points) on one H100 GPU, summing to 15 s.", "r²SCAN single point with band energies, 5 runs (16 atoms, 160 k-points): from 47 s (bands at 134 k-points) to 3.2 min (bands at 320 k-points) on 16 vCPUs, summing to 10 min.", "BoltzTraP2, band interpolation and Boltzmann transport, 5 runs (16 atoms, 9 bands): from 5 s (26 irreducible k-points) to 11 s (828 irreducible k-points) on 4 vCPUs (AMD EPYC), summing to 35 s.", "Together these used 2.8 vCPU-hours and 15 s of an H100."]}}